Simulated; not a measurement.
{"formula": "KPH2Cl8", "space_group": "P-1", "property": "band gap", "method": {"name": "HSE06, without phonons or spin–orbit coupling, but for the values that name the coupling", "program": "dft", "known_error": "In our tests on 150 semiconductors to which it gave 1 to 4 eV, HSE06 missed the measured gap by 0.3 eV on average, and was up to about 1 eV too narrow in ionic ones."}, "notes": ["HSE06's band edges were sought on its k-mesh, at points where the ground state's bands lie at or near their edges, and where its own levels pointed to a narrower gap. So a place that symmetry doesn't fix is usually taken from those bands, and is only rough.", "Coordinates of k are in the reciprocal axes of the conventional cell."], "caution": "The crystal's structure or ground state is in some doubt; see the notes after the results.", "values": {"band_gap_eV": 3.34, "gap_type": "indirect", "valence_top_at": "near k = (−0.43, 0.21, 0.63)", "conduction_bottom_at": "Γ", "least_direct_gap_eV": 3.44, "least_direct_gap_at": "zone-boundary point k = (0.5, 0.5, 0.5)", "band_gap_with_spin_orbit_eV": 3.34}, "structure": {"cell": {"a": 6.007, "b": 6.187, "c": 8.221, "alpha": 61.35, "beta": 91.03, "gamma": 82.99}, "sites": [["K", "1a", 0, 0, 0], ["P", "1b", 0, 0, 0.5], ["H", "2i", 0.6112, 0.5204, 0.2761], ["Cl", "2i", 0.2853, 0.0181, 0.6497], ["Cl", "2i", 0.0978, 0.2911, 0.2445], ["Cl", "2i", 0.1999, 0.7227, 0.4489], ["Cl", "2i", 0.4581, 0.3126, 0.8949]], "relaxed_in": "r²SCAN+rVV10", "starting_structure": "a calculated one from the Alexandria database"}, "ground_state": {"method": "r²SCAN+rVV10", "program": "dft", "energy_above_hull_meV_per_atom": 33, "band_gap_eV": 2.34, "magnetic_order": "none"}, "notes_on_the_results": {"notes": ["Spin–orbit coupling doesn't change the gap in r²SCAN on this structure, and so is taken not to change HSE06's.", "The remaining notes are on the crystal's structure and ground state.", "The crystal's relaxation moved far from the starting structure.", "The crystal's strongest bonds, judged by their lengths, formed chains before its relaxation, and now form a three-dimensional network."]}, "run_times": {"this_property": ["HSE06 single point with band energies (12 atoms, 45 k-points, bands at 10 k-points): 27 s on 16 vCPUs (Intel Xeon).", "r²SCAN single point (12 atoms, 36 k-points): 10 s on 4 vCPUs (Intel Xeon).", "r²SCAN single point (12 atoms, 144 k-points): 7 s on 16 vCPUs (Intel Xeon).", "r²SCAN single point with band energies, 2 runs (12 atoms, 36 k-points): 6 s (bands at 145 k-points) and 8 s (bands at 75 k-points) on 16 vCPUs (Intel Xeon).", "r²SCAN single point with band energies (12 atoms, 36 k-points, bands at 30 k-points): 14 s on 4 vCPUs (Intel Xeon).", "r²SCAN+SOC single point with band energies (12 atoms, 36 k-points, with a search for the band edges over many further k-points): 12 s on 16 vCPUs (Intel Xeon).", "Together these used 18 vCPU-minutes.", "Of these, the runs added for a study of the band edges with spin–orbit coupling (methods run: r²SCAN, r²SCAN+SOC) used 10 vCPU-minutes.", "A calculation may also rest on runs that weren't added for it."]}}